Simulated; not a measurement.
{"material": "amorphous SiO₂/largely crystalline HfO₂ with an oxide layer of 75% Yb and 25% Ba", "family": "dipole layers between amorphous silica and largely crystalline hafnia", "design": {"dopant": "Ba", "codopant": "Yb", "share": 75}, "added_cations_1e14_per_cm2": {"Ba": 1.81, "Yb": 5.44}, "method": "Learned potentials made this structure. NEP89 quenched the two films, and PET-MAD relaxed them, and then, with every mass set to 25 u, melted the middle of the stack at 5000 K, held it at 3200 K for 4.5 ps, cooled it to 1400 K in 9 ps and then to 100 K, and relaxed it. r²SCAN in VASP at 420 eV (PAW, Γ point, dipole correction) then relaxed it for up to 12 steps, towards 0.12 eV/Å. Atoms tagged 0 stayed where the potentials put them, and those tagged 2 moved as one body. A threshold shift is the vacuum step of a blank, which is the same stack with a layer of HfO₂, less this stack's. The learned potential is poor for open 4f shells, so it melted Lu in place of Yb, and only the DFT relaxation tells the two apart. There Yb is trivalent, with its 4f electrons held in the core, so their levels are left out of the gap. Our DFT code has no PAW file of Eu, Gd or Yb with 4f in the core, so VASP calculated these cells. The undoped ones are our DFT code's.", "check_against_measurements": "This method missed its check: for six elements, differences between mean shifts were 0.32 V off, where 0.25 was allowed and predicting no change gives 0.44. That supports a large change's direction, and not its size. The other quantities are unchecked. No measured shift was compared for Ba. No measured shift was compared for Yb.", "limits": "There is no silicon channel, gate metal or fixed charge, and the layer was put at the interface by hand. The potentials have no explicit long-range electrostatics. PET-MAD's energies favour large dipoles more than r²SCAN's do, so it probably exaggerates differences between layers. The slab's free faces can set its gap. The melt's height is fixed by an assumed volume for each oxide, which the added thickness mostly repeats.", "note": "This is one small glass. Its step scatters from glass to glass by 0.6 to 1.2 V, depending on the layer, so only the mean of many is a prediction. A state's shares are of its weight inside VASP's PAW spheres, and another division would give other shares.", "zero_of_the_shifts": "The blank only adds HfO₂ to HfO₂, which should shift nothing, yet its vacuum step lies 0.26 ± 0.05 V from that of the stack with no layer, for an unknown cause. So the zero of these shifts is unsure by about that much, and those from the blank were mostly more negative than the measured ones.", "threshold_shift_of_all_cells_V": {"mean": -0.688, "standard_error": 0.084, "cells": 128, "mean_from_the_stack_with_no_layer": -0.423}, "r2SCAN": {"vacuum_step_hafnia_less_silica_eV": -1.034, "slab_gap_eV": 3.247, "highest_filled_state_shares": {"O": 0.91, "Si": 0.0, "Hf": 0.05, "Yb": 0.03, "Ba": 0.01}, "lowest_empty_state_shares": {"O": 0.23, "Si": 0.0, "Hf": 0.77, "Yb": 0.0, "Ba": 0.0}, "threshold_shift_V": 0.027, "largest_force_left_eV_per_angstrom": 0.146, "dopants": {"Ba": {"effective_coordination_number": 5.56, "oxygen_bond_angstrom": 2.699, "share_of_its_oxygens_on_Si": 0.58, "share_of_its_oxygens_on_Hf": 0.5}, "Yb": {"effective_coordination_number": 5.07, "oxygen_bond_angstrom": 2.203, "share_of_its_oxygens_on_Si": 0.57, "share_of_its_oxygens_on_Hf": 0.54}}, "Si_O_Si_bridges": 40, "oxygens_on_one_Si": 17, "O_O_bonds": 0}, "structure_from_the_learned_potentials": {"cell_angstrom": [10.5, 10.5, 29.0], "elements": "O Si O Si O O O O O O Si O Si O O O O Si O Si O O O Si O O Si O O O O Si Si Si O O Si O Si O O O O O O O Si Si Si O Si O Si Si O Si O O O O Si O Si Si O O O O O O Si O O Hf O O Hf Hf Hf Hf O Hf O O Hf O Hf Hf Hf Hf O Hf O O O Hf O O Hf Hf O O O O O O O O O O O Hf Hf O O O O O Hf O Hf Hf O Hf Hf O O O Hf O O O O O O O Hf O O O O O O O Yb O O Yb O O Ba Yb Yb Yb O O Yb O O O Ba O O", "tags": "0111001110100100101001000110011000001110001100011101000001111011111110112112122221121222211112211221122221221212112122212112111222211211111212111111111111111111111", "positions_angstrom": [[3.092, 1.121, 7.458], [2.501, 7.391, 15.418], [5.376, 6.017, 9.576], [6.315, 9.076, 10.834], [2.183, 6.984, 5.666], [3.866, 6.94, 7.707], [1.386, 1.955, 9.66], [10.322, 8.45, 9.563], [2.414, 1.773, 12.683], [9.058, 6.115, 8.376], [1.052, 9.298, 10.198], [5.565, 9.463, 7.299], [1.804, 0.98, 8.423], [0.04, 6.24, 10.629], [3.583, 2.873, 5.644], [0.832, 9.074, 6.305], [9.228, 1.679, 9.959], [8.568, 6.41, 6.865], [1.552, 6.7, 14.228], [7.041, 9.083, 7.861], [3.903, 4.361, 7.941], [2.236, 9.016, 15.194], [1.005, 6.893, 7.978], [4.42, 4.039, 6.426], [9.868, 6.897, 5.976], [6.633, 7.534, 11.437], [3.701, 2.779, 12.679], [9.535, 0.22, 5.297], [8.294, 2.97, 7.926], [4.545, 2.363, 13.978], [4.19, 6.927, 11.9], [8.001, 0.454, 5.83], [0.483, 0.132, 6.032], [3.167, 1.306, 5.852], [6.786, 10.088, 5.092], [8.024, 4.979, 6.243], [3.682, 8.551, 11.588], [4.688, 2.889, 11.423], [6.261, 3.348, 11.46], [7.524, 7.674, 7.107], [7.779, 2.079, 5.651], [0.487, 0.898, 7.478], [7.138, 9.102, 9.458], [1.154, 9.794, 18.813], [7.997, 10.326, 7.359], [5.934, 3.531, 6.633], [3.774, 6.914, 6.063], [8.281, 2.934, 9.544], [1.186, 3.178, 13.021], [2.009, 9.996, 9.111], [7.532, 3.424, 6.575], [4.712, 9.01, 10.432], [3.947, 5.738, 8.814], [5.308, 9.598, 5.702], [4.627, 8.132, 5.351], [0.841, 7.464, 6.454], [4.285, 0.281, 5.285], [6.72, 2.815, 9.999], [6.58, 10.109, 11.998], [0.4, 10.457, 11.109], [0.158, 1.524, 10.694], [4.343, 5.45, 5.598], [10.336, 6.863, 9.118], [5.582, 6.326, 11.13], [8.731, 4.215, 10.426], [8.846, 6.466, 13.536], [0.416, 4.697, 12.666], [2.823, 5.677, 9.95], [7.145, 2.772, 12.65], [1.712, 0.873, 5.22], [8.412, 4.672, 17.188], [5.034, 0.066, 15.1], [3.839, 2.95, 21.902], [9.248, 5.352, 11.964], [1.07, 2.784, 18.836], [9.039, 8.196, 23.856], [6.725, 2.603, 18.531], [10.336, 2.945, 23.484], [2.425, 8.198, 22.383], [5.088, 2.946, 23.486], [6.56, 9.946, 22.094], [5.146, 0.115, 17.095], [8.782, 3.412, 18.229], [9.088, 6.445, 21.898], [8.522, 10.25, 16.48], [9.039, 1.198, 23.856], [10.336, 6.445, 23.484], [10.337, 9.945, 23.485], [7.673, 1.196, 22.38], [9.879, 9.664, 19.864], [2.64, 8.063, 20.253], [3.133, 3.012, 19.086], [8.471, 9.616, 18.492], [9.088, 9.944, 21.899], [3.79, 8.198, 23.86], [6.658, 8.439, 18.724], [5.168, 3.871, 19.229], [3.79, 4.702, 23.86], [2.424, 4.699, 22.384], [5.196, 5.523, 20.275], [6.23, 5.002, 11.8], [0.98, 4.696, 23.906], [3.79, 1.199, 23.859], [9.04, 4.697, 23.857], [1.311, 6.448, 22.095], [3.816, 9.385, 12.901], [9.09, 2.946, 21.898], [6.233, 8.195, 23.904], [3.343, 9.73, 17.566], [6.561, 2.945, 22.095], [7.019, 1.119, 17.168], [5.087, 9.945, 23.485], [1.213, 9.866, 16.806], [10.427, 7.648, 19.669], [6.232, 1.195, 23.907], [7.866, 10.418, 14.643], [1.31, 2.946, 22.097], [1.311, 9.948, 22.096], [7.674, 4.696, 22.381], [10.311, 1.007, 20.308], [2.423, 1.197, 22.385], [8.973, 6.246, 19.812], [8.309, 6.173, 17.887], [7.673, 8.196, 22.381], [3.204, 9.86, 19.576], [2.966, 4.895, 20.1], [2.83, 1.219, 20.197], [3.839, 9.947, 21.901], [5.087, 6.445, 23.484], [6.56, 6.445, 22.094], [3.839, 6.449, 21.9], [7.345, 4.958, 20.316], [6.575, 8.97, 16.794], [0.982, 8.196, 23.908], [7.705, 1.804, 20.039], [10.16, 0.83, 16.806], [9.857, 2.828, 19.884], [5.327, 9.786, 19.156], [10.462, 4.96, 19.85], [0.982, 1.195, 23.908], [0.126, 2.417, 12.013], [6.232, 4.695, 23.906], [2.742, 3.747, 17.275], [4.029, 6.929, 15.302], [1.64, 6.477, 19.139], [1.714, 7.059, 16.87], [2.099, 8.33, 11.109], [6.498, 1.006, 13.596], [9.656, 4.791, 16.16], [9.957, 8.741, 16.109], [6.119, 8.176, 14.319], [0.869, 2.744, 16.622], [2.009, 6.005, 11.845], [3.075, 0.362, 14.326], [5.399, 6.868, 18.968], [0.994, 3.044, 14.567], [10.152, 6.71, 15.257], [7.832, 8.01, 20.32], [6.925, 4.114, 16.863], [4.7, 1.834, 18.028], [4.578, 4.426, 15.86], [2.73, 4.112, 12.732], [2.106, 1.022, 16.084]]}, "structure_after_r2SCAN": {"cell_angstrom": [10.5, 10.5, 29.0], "elements": "O Si O Si O O O O O O Si O Si O O O O Si O Si O O O Si O O Si O O O O Si Si Si O O Si O Si O O O O O O O Si Si Si O Si O Si Si O Si O O O O Si O Si Si O O O O O O Si O O Hf O O Hf Hf Hf Hf O Hf O O Hf O Hf Hf Hf Hf O Hf O O O Hf O O Hf Hf O O O O O O O O O O O Hf Hf O O O O O Hf O Hf Hf O Hf Hf O O O Hf O O O O O O O Hf O O O O O O O Yb O O Yb O O Ba Yb Yb Yb O O Yb O O O Ba O O", "tags": "0111001110100100101001000110011000001110001100011101000001111011111110112112122221121222211112211221122221221212112122212112111222211211111212111111111111111111111", "positions_angstrom": [[3.092, 1.121, 7.458], [2.663, 7.15, 15.259], [5.401, 5.94, 9.538], [6.358, 8.933, 10.821], [2.183, 6.984, 5.666], [3.866, 6.94, 7.707], [1.393, 1.937, 9.67], [10.326, 8.384, 9.61], [2.403, 1.574, 12.673], [9.058, 6.115, 8.376], [1.07, 9.248, 10.196], [5.565, 9.463, 7.299], [1.804, 0.98, 8.423], [0.077, 6.122, 10.617], [3.583, 2.873, 5.644], [0.832, 9.074, 6.305], [9.242, 1.635, 9.949], [8.568, 6.41, 6.865], [1.738, 6.576, 13.987], [7.041, 9.083, 7.861], [3.903, 4.361, 7.941], [2.37, 8.778, 15.135], [1.005, 6.893, 7.978], [4.42, 4.039, 6.426], [9.868, 6.897, 5.976], [6.674, 7.368, 11.374], [3.701, 2.555, 12.639], [9.535, 0.22, 5.297], [8.294, 2.97, 7.926], [4.543, 2.136, 13.952], [4.208, 6.824, 11.868], [8.001, 0.454, 5.83], [0.483, 0.132, 6.032], [3.167, 1.306, 5.852], [6.786, 10.088, 5.092], [8.024, 4.979, 6.243], [3.71, 8.441, 11.534], [4.69, 2.627, 11.388], [6.234, 3.167, 11.457], [7.524, 7.674, 7.107], [7.779, 2.079, 5.651], [0.487, 0.898, 7.478], [7.18, 9.054, 9.451], [1.297, 9.28, 18.71], [7.997, 10.326, 7.359], [5.934, 3.531, 6.633], [3.774, 6.914, 6.063], [8.272, 2.872, 9.538], [1.234, 3.06, 13.033], [1.986, 9.977, 9.088], [7.532, 3.424, 6.575], [4.763, 8.878, 10.388], [3.947, 5.738, 8.814], [5.308, 9.598, 5.702], [4.627, 8.132, 5.351], [0.841, 7.464, 6.454], [4.285, 0.281, 5.285], [6.722, 2.697, 9.983], [6.626, 9.925, 12.022], [0.41, 10.408, 11.107], [0.167, 1.467, 10.692], [4.343, 5.45, 5.598], [10.353, 6.813, 9.134], [5.579, 6.184, 11.107], [8.695, 4.164, 10.417], [8.882, 6.371, 13.46], [0.457, 4.606, 12.752], [2.831, 5.655, 9.941], [7.13, 2.597, 12.642], [1.712, 0.873, 5.22], [8.483, 4.356, 17.016], [5.149, -0.197, 15.04], [4.026, 2.389, 21.747], [9.326, 5.218, 11.95], [1.212, 2.2, 18.762], [9.226, 7.635, 23.701], [6.85, 2.262, 18.32], [10.523, 2.384, 23.329], [2.612, 7.637, 22.228], [5.275, 2.385, 23.331], [6.746, 9.385, 21.939], [5.301, -0.311, 17.022], [8.957, 3.068, 17.977], [9.275, 5.884, 21.743], [8.652, 9.888, 16.387], [9.226, 0.637, 23.701], [10.523, 5.884, 23.329], [10.524, 9.384, 23.33], [7.86, 0.635, 22.226], [10.03, 9.113, 19.721], [2.81, 7.502, 20.098], [3.257, 2.508, 18.991], [8.611, 9.148, 18.368], [9.275, 9.383, 21.744], [3.977, 7.638, 23.704], [6.85, 7.922, 18.55], [5.285, 3.438, 19.08], [3.976, 4.141, 23.705], [2.61, 4.138, 22.23], [5.371, 5.042, 20.16], [6.102, 4.818, 11.794], [1.167, 4.135, 23.751], [3.976, 0.638, 23.704], [9.226, 4.136, 23.702], [1.498, 5.887, 21.94], [3.851, 9.291, 12.83], [9.277, 2.385, 21.743], [6.42, 7.634, 23.749], [3.466, 9.385, 17.447], [6.748, 2.384, 21.94], [7.141, 0.738, 17.036], [5.274, 9.384, 23.33], [1.338, 9.573, 16.734], [10.59, 7.095, 19.499], [6.419, 0.634, 23.752], [8.005, 10.116, 14.552], [1.497, 2.385, 21.942], [1.498, 9.387, 21.941], [7.861, 4.135, 22.226], [10.373, 0.468, 20.165], [2.61, 0.636, 22.23], [9.128, 5.731, 19.68], [8.324, 5.819, 17.803], [7.86, 7.635, 22.226], [3.355, 9.32, 19.448], [3.083, 4.341, 20.043], [3.007, 0.667, 20.078], [4.026, 9.386, 21.746], [5.274, 5.884, 23.329], [6.747, 5.884, 21.939], [4.026, 5.888, 21.745], [7.505, 4.424, 20.162], [6.741, 8.579, 16.659], [1.168, 7.635, 23.753], [7.9, 1.447, 19.753], [10.251, 0.494, 16.76], [9.929, 2.277, 19.704], [5.477, 9.238, 18.993], [10.599, 4.433, 19.661], [1.168, 0.634, 23.753], [0.141, 2.382, 12.002], [6.419, 4.134, 23.751], [2.757, 3.527, 17.33], [4.194, 6.688, 15.164], [1.79, 5.881, 19.019], [1.826, 6.637, 16.618], [2.127, 8.26, 11.056], [6.591, 0.793, 13.637], [9.673, 4.587, 15.958], [10.112, 8.434, 16.012], [6.37, 7.868, 14.188], [0.916, 2.42, 16.608], [2.047, 5.887, 11.855], [3.184, 0.177, 14.309], [5.558, 6.384, 18.861], [1.106, 2.893, 14.585], [10.344, 6.463, 15.128], [7.998, 7.495, 20.174], [6.999, 3.767, 16.694], [4.819, 1.426, 17.902], [4.567, 4.177, 15.838], [2.756, 3.922, 12.661], [2.188, 0.775, 16.071]]}, "run_times": ["melt and quench of 2 cells with the learned potential PET-MAD, 64 runs (163 atoms): 3,443 to 9,035 s each on 4 vCPUs (AMD EPYC, Intel Xeon).", "r²SCAN relaxation in VASP, 128 runs (163 atoms): 1,469 to 5,126 s each on 16 vCPUs (AMD EPYC, Intel Xeon).", "HSE06 single point in VASP, 4 runs (163 atoms): 1,320 to 2,649 s each on 16 vCPUs (AMD EPYC, Intel Xeon)."]}